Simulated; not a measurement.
{"formula": "Cs2RbMgF6", "space_group": "Fm-3m", "property": "a calculation that gave no result", "of": {"calculation": "a fit to the energies of spin orders", "settings": {"transition": "Néel"}}, "method": {"name": "a fit to the energies of spin orders, for the crystal as relaxed in r²SCAN", "program": "The DFT code for the ground state"}, "notes": ["The remaining notes are on the crystal's structure and ground state.", "By the formula's charges, its anions' p bands have holes, which r²SCAN tends to spread too far. A real crystal would probably trap those, on single anions or between two, and so have a wider gap.", "r²SCAN can choose the wrong magnetic order, or give one to a crystal that really has none."], "caution": "The crystal's structure or ground state is in some doubt; see the notes after the results.", "structure": {"cell": {"a": 9.276}, "sites": [["Cs", "8c", 0.25, 0.25, 0.25], ["Rb", "4a", 0, 0, 0], ["Mg", "4b", 0.5, 0.5, 0.5], ["F", "24e", 0.2879, 0, 0]], "relaxed_in": "r²SCAN", "starting_structure": "a calculated one from the Alexandria database"}, "ground_state": {"method": "r²SCAN", "program": "dft", "energy_above_hull_meV_per_atom": 67, "magnetic_order": "antiferromagnetic", "kind_of_order_is_decided_in_this_method": false}, "notes_on_the_results": {"notes": ["The calculation in r²SCAN gave no ordering temperature. The couplings were to be fitted to the energies of collinear orders. 13 runs were made, in cells of up to 20 atoms, of which 5 are left out, for moments that changed their sizes or directions. The k-meshes have 96 to 216 points. The order's distortion, which is averaged out of the structure, is left out of these runs too. It lowers the calculated order, so the model can understate that order's stability and its ordering temperature. That leaves too few to fix the couplings, so there are no values. Spins that turn over or change size with their order don't follow a Heisenberg model.", "The remaining notes are on the crystal's structure and ground state.", "The magnetic order is undecided, since the lowest states are too close to rank with confidence.", "In its magnetic order, a distortion strains the crystal by up to 0.7%, which is averaged out in the structure that is given."]}, "run_times": {"this_calculation": ["r²SCAN single point, 9 runs (20 atoms, spin-polarised): from 9 s (108 k-points) to 29 s (96 k-points) on 16 vCPUs (Intel Xeon), summing to 2.3 min.", "r²SCAN single point, 4 runs (10 atoms, 6×6×6 k-mesh, spin-polarised): 16 to 72 s each on 4 vCPUs (Intel Xeon), summing to 3.0 min.", "Together these used 49 vCPU-minutes."]}}